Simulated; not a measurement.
{"formula": "Co5Al4Si", "space_group": "P4/mmm", "property": "magnetocrystalline anisotropy and orbital moments", "method": {"name": "r²SCAN with spin–orbit coupling, in the projected form, by second variation, summed by tetrahedra", "program": "dft", "known_error": "On 20 ferromagnetic metals in our tests, given their measured structures and orders, it had the measured easy direction for 16 and the anisotropy constant within a factor of two for 10, but another order can reverse its sign. r²SCAN has no unique form for spins that can tilt. On 60 random magnets with small cells, in the DFT code but with smearing, older PAW data and coarser k-meshes, the spin–orbit part in its multicollinear form, which we trust less, differed from the projected form's by a median of 21%, and had the other sign for 6. In the projected form, second variation came within 10% of self-consistent runs for 56 of the 58 of those that had both."}, "notes": ["These values belong to the calculated collinear order, which may well not be the real one, and another order would have others.", "The anisotropy is for 0 K, and includes the dipolar energy. We haven't tested the orbital moments against measurements.", "An element's sites are numbered as they come in the structure.", "The remaining notes are on the crystal's structure and ground state.", "r²SCAN puts the magnetic metals Cr, Fe and Co too low in energy beside many of their compounds, so one that has been made can seem unstable, most of all where that element is among its competing phases.", "r²SCAN can give a metal moments that are too large, or that the real one lacks, and can choose the wrong order."], "caution": "The crystal's structure or ground state is in some doubt; see the notes after the results.", "values": {"anisotropy_constant_MJ_per_m3": -0.022, "anisotropy_energy_meV_per_magnetic_atom": -0.0039, "easy_plane_at_right_angles_to": "c", "direction_is_clear_of_the_k_point_error": true, "spin_magnetisation_T": 0.19, "orbital_moments_μB": {"spins along c": {"Co1": 0.005, "Co2": 0.006, "Co3": 0.015, "Si": -0.003}, "spins along a": {"Co1": 0.002, "Co2": 0.011, "Co3": 0.017, "Si": -0.002}}}, "structure": {"cell": {"a": 2.806, "c": 14.143}, "sites": [["Co", "1a", 0, 0, 0], ["Co", "2g", 0, 0, 0.202], ["Co", "2g", 0, 0, 0.4081], ["Al", "2h", 0.5, 0.5, 0.1015], ["Al", "2h", 0.5, 0.5, 0.3022], ["Si", "1d", 0.5, 0.5, 0.5]], "relaxed_in": "r²SCAN", "starting_structure": "a calculated one from the Alexandria database"}, "ground_state": {"method": "r²SCAN", "program": "dft", "energy_above_hull_meV_per_atom": 15, "magnetic_order": "ferromagnetic", "kind_of_order_is_decided_in_this_method": false}, "notes_on_the_results": {"notes": ["Spin–orbit coupling is added to the collinear state by second variation. In r²SCAN the spin moments within atomic spheres are Co1 −0.07, Co2 0.42, Co3 0.74 μB.", "The spins lie in the plane at right angles to c. Along c they cost 0.0039 meV per magnetic atom more, so K = −0.0222 MJ/m³, to within about 0.0094 from the k-points and how they are summed.", "In meV per magnetic atom, the energy along a less that along c is made of −0.0029 from spin–orbit coupling in second variation with smearing, +0.0002 from removing the smearing and −0.0012 from the dipolar fields between the atoms (without a sample's shape). Half the change in each element's spin–orbit energy is Co −0.0030, Al −0.0003, Si +0.0004. That splits what two elements cause together equally between them, and would add up to the first part if second order were exact.", "Orbital moments are means over a site's atoms, projected on orthogonalised (Löwdin) atomic orbitals, in second variation, and positive where parallel to the atom's spin.", "The anisotropy field 2|K|/M would be 0.302 T, but no field, magnetic hardness or energy product is given as a value where μ₀M is under 0.2 T.", "The dipolar part is summed over the spin density of the run without spin–orbit coupling. It leaves out each atom's field on itself, taking an atom to be all the points that lie nearest to it. With touching spheres as the atoms, it would be −0.0011 meV per magnetic atom, in place of −0.0012.", "In its projected form, r²SCAN sees the spin density only along the direction that is being tested, so a tilt of the spins away from that direction has no exchange field.", "The finest k-mesh has 4,056 points. The directions' energies are summed on it by tetrahedra, which have no smearing but converge more slowly with the k-mesh. The density, the spin and orbital moments and the elements' shares have a Gaussian smearing of 0.1 eV. The PAW data and the cutoff, of 561 eV, are the defaults of the DFT code.", "The remaining notes are on the crystal's structure and ground state.", "The magnetic order is undecided, since the lowest states are too close to rank with confidence."]}, "run_times": {"this_property": ["r²SCAN single point (10 atoms, 507 k-points, spin-polarised): 47 s on 4 vCPUs (Intel Xeon).", "NumPy and SciPy, dipolar sum over the spin density: 9 s on 4 vCPUs (Intel Xeon).", "r²SCAN single point with force-theorem magnetic anisotropy, continued from the converged state (10 atoms, 507 k-points, 4,056-point k-mesh for the non-self-consistent bands, spin-polarised): 5.9 min on 4 vCPUs (Intel Xeon).", "Together these used 27 vCPU-minutes."]}}